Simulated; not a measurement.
{"series": "A molecule breaks one of a surface atom's bonds (the etchant: HF; the proton's relay: none; the surface: amorphous Si₃N₄ with 4.3 F and 4.3 NH per nm²; the site: 2; the atom's end groups at first: F; the kind of bond: one to the solid; the earlier steps' gas: HF)", "what_changes": "the number of earlier steps on that atom, and where an atom has unlike bonds the one that breaks", "about": "These values are gathered from the members' own records, and the series may have further members that aren't given here. A pair of members is compared in the methods that have both. The methods disagree on it if two put it in opposite orders, each by more than any stated margin, and it's otherwise too close to tell if one is within that margin. Signs are counted likewise. A percentage is null where the mean size is within the margin. Agreement between methods doesn't show that they're right.", "quantities": [{"quantity": "the barrier from the lowest earlier minimum on the surface to the saddle, in eV", "methods_and_checks": ["Plane-wave PAW DFT on slabs in VASP 6.6.1, with no zero-point terms. A learned potential proposed the structures, r²SCAN+rVV10 converged them, and any other method is a single point on those. Where 17 saddles from the same search were set against experiments, mostly for small molecules on silicon and metals, r²SCAN+rVV10's energy from the gas was off by 0.38 eV on average (70% of their mean size), and too low in 16. Against seven measured activation energies of eliminations from silanes, halodisilanes and germanes in the gas, r²SCAN+rVV10 with zero-point terms was off by 0.18 eV on average (8%), and missed our mark on the changes between like reactions (0.28 eV off, or about 100% of their mean size). On those molecules ωB97M-V (7%) and CCSD(T) (5%) met our marks. The highest step of one atom's removal didn't predict the measured activation energies of eight whole etches of Si and SiO₂, and missed our mark. Three of those, all by halogens or their atoms, had a stage for which no path to a stable product was found, and the other five were off by 0.8 eV on average (about 80%). These checks, and any counts of repeated searches, are from calculations in our DFT code, another code. The quickest 26 of 28 steps that were searched afresh in both codes had the same sort of outcome, though in one a search found only a part of the path. Their r²SCAN+rVV10 barriers and other energies differed by a mean 0.018 eV (under 2%), and by at most 0.05 eV but for two reaction energies (0.13 and 0.28 eV), whose searches probably found different products. The other 2 weren't compared. RPBE has no dispersion term, so can put a state that dispersion binds, as it does a large adsorbed molecule, far too high. The methods' agreement is therefore also counted without it."], "agreement": {"margin": 0.03, "all methods but RPBE": {"on_each_pair's_order": {"agree": 1, "disagree": 0}}, "all methods": {"on_each_pair's_order": {"agree": 1, "disagree": 0}}, "HSE06-D3(BJ) against r²SCAN+rVV10": {"on_each_pair's_order": {"agree": 1, "disagree": 0}, "mean_difference": 0.12, "mean_absolute_difference_as_percent_of_the_mean_size": 8.4}, "rev-vdW-DF2 against r²SCAN+rVV10": {"on_each_pair's_order": {"agree": 1, "disagree": 0}, "mean_difference": -0.015, "mean_absolute_difference_as_percent_of_the_mean_size": 1.1}, "RPBE against r²SCAN+rVV10": {"on_each_pair's_order": {"agree": 1, "disagree": 0}, "mean_difference": 0.175, "mean_absolute_difference_as_percent_of_the_mean_size": 12.3}}}, {"quantity": "the largest rise on the whole way from the reactants to the products, any desorption included, in eV", "methods_and_checks": ["Plane-wave PAW DFT on slabs in VASP 6.6.1, with no zero-point terms. A learned potential proposed the structures, r²SCAN+rVV10 converged them, and any other method is a single point on those. Where 17 saddles from the same search were set against experiments, mostly for small molecules on silicon and metals, r²SCAN+rVV10's energy from the gas was off by 0.38 eV on average (70% of their mean size), and too low in 16. Against seven measured activation energies of eliminations from silanes, halodisilanes and germanes in the gas, r²SCAN+rVV10 with zero-point terms was off by 0.18 eV on average (8%), and missed our mark on the changes between like reactions (0.28 eV off, or about 100% of their mean size). On those molecules ωB97M-V (7%) and CCSD(T) (5%) met our marks. The highest step of one atom's removal didn't predict the measured activation energies of eight whole etches of Si and SiO₂, and missed our mark. Three of those, all by halogens or their atoms, had a stage for which no path to a stable product was found, and the other five were off by 0.8 eV on average (about 80%). These checks, and any counts of repeated searches, are from calculations in our DFT code, another code. The quickest 26 of 28 steps that were searched afresh in both codes had the same sort of outcome, though in one a search found only a part of the path. Their r²SCAN+rVV10 barriers and other energies differed by a mean 0.018 eV (under 2%), and by at most 0.05 eV but for two reaction energies (0.13 and 0.28 eV), whose searches probably found different products. The other 2 weren't compared. RPBE has no dispersion term, so can put a state that dispersion binds, as it does a large adsorbed molecule, far too high. The methods' agreement is therefore also counted without it."], "agreement": {"margin": 0.03, "all methods but RPBE": {"on_each_pair's_order": {"agree": 1, "disagree": 0}}, "all methods": {"on_each_pair's_order": {"agree": 1, "disagree": 0}}, "HSE06-D3(BJ) against r²SCAN+rVV10": {"on_each_pair's_order": {"agree": 1, "disagree": 0}, "mean_difference": 0.12, "mean_absolute_difference_as_percent_of_the_mean_size": 8.4}, "rev-vdW-DF2 against r²SCAN+rVV10": {"on_each_pair's_order": {"agree": 1, "disagree": 0}, "mean_difference": -0.015, "mean_absolute_difference_as_percent_of_the_mean_size": 1.1}, "RPBE against r²SCAN+rVV10": {"on_each_pair's_order": {"agree": 1, "disagree": 0}, "mean_difference": 0.175, "mean_absolute_difference_as_percent_of_the_mean_size": 12.3}}}, {"quantity": "the saddle's energy from the gas, in eV", "methods_and_checks": ["Plane-wave PAW DFT on slabs in VASP 6.6.1, with no zero-point terms. A learned potential proposed the structures, r²SCAN+rVV10 converged them, and any other method is a single point on those. Where 17 saddles from the same search were set against experiments, mostly for small molecules on silicon and metals, r²SCAN+rVV10's energy from the gas was off by 0.38 eV on average (70% of their mean size), and too low in 16. Against seven measured activation energies of eliminations from silanes, halodisilanes and germanes in the gas, r²SCAN+rVV10 with zero-point terms was off by 0.18 eV on average (8%), and missed our mark on the changes between like reactions (0.28 eV off, or about 100% of their mean size). On those molecules ωB97M-V (7%) and CCSD(T) (5%) met our marks. The highest step of one atom's removal didn't predict the measured activation energies of eight whole etches of Si and SiO₂, and missed our mark. Three of those, all by halogens or their atoms, had a stage for which no path to a stable product was found, and the other five were off by 0.8 eV on average (about 80%). These checks, and any counts of repeated searches, are from calculations in our DFT code, another code. The quickest 26 of 28 steps that were searched afresh in both codes had the same sort of outcome, though in one a search found only a part of the path. Their r²SCAN+rVV10 barriers and other energies differed by a mean 0.018 eV (under 2%), and by at most 0.05 eV but for two reaction energies (0.13 and 0.28 eV), whose searches probably found different products. The other 2 weren't compared. RPBE has no dispersion term, so can put a state that dispersion binds, as it does a large adsorbed molecule, far too high. The methods' agreement is therefore also counted without it."], "agreement": {"margin": 0.03, "all methods but RPBE": {"on_each_pair's_order": {"agree": 1, "disagree": 0}}, "all methods": {"on_each_pair's_order": {"agree": 1, "disagree": 0}}, "HSE06-D3(BJ) against r²SCAN+rVV10": {"on_each_pair's_order": {"agree": 1, "disagree": 0}, "mean_difference": 0.15, "mean_absolute_difference_as_percent_of_the_mean_size": 16.2}, "rev-vdW-DF2 against r²SCAN+rVV10": {"on_each_pair's_order": {"agree": 1, "disagree": 0}, "mean_difference": 0.015, "mean_absolute_difference_as_percent_of_the_mean_size": 1.6}, "RPBE against r²SCAN+rVV10": {"on_each_pair's_order": {"agree": 1, "disagree": 0}, "mean_difference": 0.43, "mean_absolute_difference_as_percent_of_the_mean_size": 46.5}}}, {"quantity": "the adsorption energy, in eV"}]}